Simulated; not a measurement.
{"formula": "MnPuO4", "space_group": "Cmmm", "property": "magnetic ground state among collinear orders", "method": {"name": "r²SCAN+U (U = 1.7 eV on Mn)", "program": "dft", "known_error": "On oxides and halides with a U in our tests, it told rightly whether a magnet has a net moment or is an antiferromagnet in 158 of 184, missed measured ordered moments by 0.3 μB on average, and gave an order to 10 of 11 that really have none."}, "notes": ["The moments are spins alone, and a site's is that within a sphere whose radius is about 0.4 of its atom's shortest bond.", "A label such as O1 counts that element's sites, in the structure's order.", "The values with spin–orbit coupling rest on a further run, with no atom moved and the spins started along c. All the others leave it out. A small change in an actinide's spin doesn't show that the coupling matters little.", "The polarisation is averaged over about 0.1 eV.", "A partly filled 5f shell has several states in r²SCAN, and a calculation can end in one that is up to 0.1 eV per atom above the lowest, with another gap and another ranking of the magnetic orders.", "The moments on plutonium are the spins alone, without the orbital moment, which opposes the spin and is usually as large or larger. The real moments on plutonium, and their order, may be quite different, or they may vanish."], "caution": "Some of these results are doubtful; see the notes after them.", "values": {"magnetic_order": "ferromagnetic", "kind_of_order_is_decided_in_this_method": false, "net_moment_μB_per_formula_unit": 7.0, "magnetisation_T": 1.1, "site_moments_μB": {"Mn": 3.53, "Pu": 2.73, "O1": -0.17, "O2": -0.1}, "spin_polarisation_at_fermi_level_percent": 100, "whole_band_gap_of_the_insulating_spin_eV": 2.84, "with_spin_orbit": {"sizes_of_spin_moments_μB": {"Mn": 3.53, "Pu": 2.54, "O": 0.11}, "net_spin_moment_μB_per_formula_unit": 6.87}, "without_it_on_the_same_k_points": {"sizes_of_spin_moments_μB": {"Mn": 3.53, "Pu": 2.73, "O": 0.13}, "net_spin_moment_μB_per_formula_unit": 7.0}, "list_of_orders": [{"order": "parallel spins", "energy_meV_per_magnetic_atom": 0}, {"order": "spins opposed in none of the Mn–Mn pairs at 3.49 Å, half of the Mn–Pu pairs at 3.68 Å and none at 3.71 Å", "energy_meV_per_magnetic_atom": 26}, {"order": "spins opposed in none of the Mn–Mn pairs at 3.49 Å, half of the Mn–Pu pairs at 3.68 Å and half at 3.71 Å", "energy_meV_per_magnetic_atom": 26}, {"order": "spins opposed in all of the Mn–Mn pairs at 3.49 Å, half of the Mn–Pu pairs at 3.68 Å and half at 3.71 Å", "energy_meV_per_magnetic_atom": 28}, {"order": "Mn opposed to Pu (spins opposed in none of the Mn–Mn pairs at 3.49 Å, all of the Mn–Pu pairs at 3.68 Å and all at 3.71 Å)", "energy_meV_per_magnetic_atom": 100}]}, "structure": {"cell": {"a": 6.559, "b": 6.474, "c": 3.487}, "sites": [["Mn", "2a", 0, 0, 0], ["Pu", "2c", 0.5, 0, 0.5], ["O", "4h", 0.1973, 0, 0.5], ["O", "4i", 0, 0.2941, 0]], "relaxed_in": "r²SCAN+U (U = 1.7 eV on Mn)", "starting_structure": "a calculated one from the Alexandria database"}, "ground_state": {"method": "r²SCAN+U", "program": "dft", "energy_above_hull_meV_per_atom": 152}, "notes_on_the_results": {"notes": ["By their coarse meshes of k-points, the list's energies can be several meV off.", "The search of magnetic orders also led to another form, with space group P2/m and 12.29 Å³ per atom, which is 10 meV per atom lower, and which the energy above the hull doesn't count. That form is ferromagnetic, with moments of up to 3.42 μB within atomic spheres.", "The magnetic order is undecided, since the lowest states are too close to rank with confidence. One of them has opposed spins and no net moment, and the values are for another.", "This is the lowest state, but for one that is told of below, found from nine collinear starts. The list's distances and energies, per Mn or Pu atom, are from rougher runs with fewer k-points, on the structure relaxed from parallel spins. With the two compared states relaxed and with the full k-points, the best other state (spins opposed in none of the Mn–Mn pairs at 3.49 Å, half of Mn–Pu at 3.68 Å and half at 3.71 Å) lies 2.3 meV per Mn or Pu atom higher. The list leaves out further states, from +41 up.", "The best other state, which lay at +26 meV per Mn or Pu atom in the rougher runs, has relaxed into a structure that differs from the ground state's by a strain of up to 2.5% and shifts of up to 0.06 Å. A start with parallel spins that is relaxed from there ends in another form, 10 meV per atom below the one whose results are given here. So the difference between the orders holds a change of structure, and isn't only a coupling of the spins.", "The electrons with a U may settle in several states, and this is the lowest that a search found in this cell.", "It is a half-metal, with its gap in the minority spin. r²SCAN puts the filled 5f levels of plutonium too high and the empty ones too low, which can close a gap, and then makes its magnetic order and spin polarisation unreliable.", "The crystal comes out as a metal with its U, which suits insulators: a U favours moments, and an order of charges or orbitals that would open a gap can be missed.", "Spin–orbit coupling takes the ground state's density of states at the Fermi level from 0.39 to 0.31 per eV per atom."]}}